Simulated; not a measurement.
{"formula": "TiVGaC", "space_group": "P-3m1", "property": "electric field gradients and quadrupole couplings", "method": {"name": "r²SCAN", "program": "dft", "known_error": "In our tests on 74 crystals, 83 quadrupole couplings of various elements lay typically 10% from the measured ones, and within 25% four times in five, though small ones can be far off."}, "notes": ["The gradients are for atoms at rest. Vzz is the tensor's principal value of largest size. A coupling is the size of eQVzz/h, for the isotope's tabulated quadrupole moment Q (Stone, IAEA, INDC(NDS)-0833, 2021). A site's number counts its element's sites in the structure's order."], "caution": "Some of these results are doubtful; see the notes after them.", "values": {"sites": {"Ti": {"Vzz_1e21_V_per_m2": 2.69, "asymmetry": 0.0, "isotope": "49Ti", "quadrupole_coupling_size_MHz": 16.0, "highest_NQR_line_MHz": 3.44}, "V": {"Vzz_1e21_V_per_m2": -0.28, "asymmetry": 0.0, "isotope": "51V", "quadrupole_coupling_size_MHz": 0.347, "highest_NQR_line_MHz": 0.074}, "Ga": {"Vzz_1e21_V_per_m2": -14.3, "asymmetry": 0.0, "Vzz_axis": "along c", "isotope": "69Ga", "quadrupole_coupling_size_MHz": 59.1, "highest_NQR_line_MHz": 29.6}, "C1": {"Vzz_1e21_V_per_m2": 0.31, "asymmetry": 0.0}, "C2": {"Vzz_1e21_V_per_m2": 0.13, "asymmetry": 0.0}}}, "structure": {"cell": {"a": 2.993, "c": 13.063}, "sites": [["Ti", "2d", "1/3", "2/3", 0.0892], ["V", "2d", "1/3", "2/3", 0.4182], ["Ga", "2d", "1/3", "2/3", 0.7424], ["C", "1a", 0, 0, 0], ["C", "1b", 0, 0, 0.5]], "relaxed_in": "r²SCAN", "starting_structure": "a calculated one, made by putting other elements into a structure from the Materials Project or the Crystallography Open Database and relaxing it with the learned potential PET-OMat"}, "ground_state": {"method": "r²SCAN", "program": "dft", "energy_above_hull_meV_per_atom": 9, "magnetic_order": "none"}, "notes_on_the_results": {"notes": ["By Löwdin's projections, Ga's p orbital along the axis of Vzz holds 1.05 electrons, and the two across it 0.66 each on average. These counts move charge from anions to cations, so they compare only between sites with like neighbours, and to about 0.03 electron. In our tests such counts followed large changes of a gradient, but not always those of about 10%.", "At Ti, V, C1 and C2, a coarser mesh of k-points may change the gradient by up to a quarter, or by 0.04 × 10²¹ V/m² where it is small."]}, "run_times": {"this_property": ["r²SCAN single point with electric field gradients (8 atoms, 4,500 k-points): 15 s on 16 vCPUs (AMD EPYC).", "r²SCAN single point with electric field gradients (8 atoms, 1,764 k-points): 35 s on 4 vCPUs (AMD EPYC).", "r²SCAN single point (8 atoms, 972 k-points): 20 s on 4 vCPUs (AMD EPYC).", "Together these used 7.7 vCPU-minutes."]}}